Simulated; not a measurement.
{"title": "A matched pair for the selective deposition of Ru: Ru(chd)(CO)₃, with AcOH as the inhibitor, on Ru(0001) and on SiO₂", "precursor": "Ru(chd)(CO)₃ [tricarbonyl(1,3-cyclohexadiene)ruthenium]", "inhibitor": "AcOH [acetic acid]", "co-reactant": "H₂ [hydrogen]", "series": ["Selective deposition: each precursor, after AcOH [acetic acid], on two surfaces. The first is bare Ru(0001), and the second is amorphous SiO₂ with 4.1 OH per nm²", "Selective deposition: Ru(chd)(CO)₃ [tricarbonyl(1,3-cyclohexadiene)ruthenium], after each inhibitor, on two surfaces. The first is bare Ru(0001), and the second is amorphous SiO₂ with 4.1 OH per nm²"], "method": "Plane-wave PAW DFT, on periodic slabs. Learned potentials quenched any glass and proposed the poses and paths, and r²SCAN+rVV10 refined the lowest, so it gives the structures, bond lengths and charges. The other functionals' energies are single points on those structures, with hybrids only where the slab has a gap. A lower pose or path may exist, and only a few sorts of first reaction were searched. On a layer those were up to three sorts at what is left of the surface, and one attack on the inhibitor.", "known_errors": "Such calculations failed our test of whether they predict a measured selectivity. A kinetic rule, which we fixed beforehand, turned their energies into a call of growth on one surface, on the other, or with no selectivity. It was right for 22 of 50 published cases (44%), where always saying “no selectivity” is right for 25. Of the 25 selective cases it got 6 and had 3 backwards, and it called 9 of the other 25 selective. Where all the functionals agreed it was right for 19 of 38. On 24 further cases it got 11, as does that same guess. This tests the slabs, the energies and that rule together, and says nothing of any one energy's accuracy. The simpler comparisons of rates that are given here weren't tested themselves, and neither they nor the methods' agreement should be read as a forecast of whether or where a film grows. Each surface is one small, ideal patch, which is taken to stay as it is. A rate is that of the most reactive site that was found, however scarce, so a face with few such sites can seem as reactive as one with many. Steps, grain boundaries, dirt, later reactions, the precursor's decomposition in the gas and the growth of nuclei are left out, so a ratio of first steps' rates isn't a film's selectivity. This method's transition states missed our check against measurements: r²SCAN+rVV10 put 18 of 19, mostly of small molecules on silicon and metals, lower against the gas than experiments do, and was off by 0.38 eV on average (76% of their mean size, or 3.7 decades in a rate at 250 °C), and rev-vdW-DF2 by 0.30 eV (59%). A second check judged r²SCAN+rVV10's mean errors by pass marks that we fixed beforehand. Its measurements are mostly of small molecules, and its desorptions mostly of weakly bound ones, near 200 K. The 55 free-energy barriers to desorption from metals were 22% off, mostly too high, which passes, but is no better than guessing one value for all (rev-vdW-DF2 was 30% off, mostly too low, and misses). Without Au and Ag r²SCAN+rVV10's error is 32%, which would miss. The 31 on bare oxides and graphite were 18% off, which passes (rev-vdW-DF2 was 29% off, and misses). The 20 prefactors of desorption were 1.5 decades off, mostly too high, which only just passes, but is no better than guessing one value for all. The 16 free-energy barriers to a first reaction on metals were 26% off, mostly too low, which misses (rev-vdW-DF2 was 26% off, mostly too low, and misses). The 14 free-energy barriers to a layer's decomposition on metals were 51% off, mostly too high, which misses, and is no better than guessing one value for all (rev-vdW-DF2 was 50% off, and misses). The worst was four times too high, in a perfect layer that left its fragments no free site, and 3 more layers gave no value. The 10 chances that a precursor reacts at a collision were 4.2 decades off, too high in 8, which misses, and is no better than guessing one value for all (rev-vdW-DF2 was 4.0 decades off, too high in 8, and misses). About half of those references are our estimates from the dose that saturates a face, whereas the calculation is for its best site. The 12 chances that H₂ or CH₄ reacts at a collision with a metal were 1.6 decades off, too high in 12, which passes (rev-vdW-DF2 was 1.0 decades off, too high in 10, and passes). The 43 full layers' densities were 27% off, which misses. On metals the outcome was right for 42 of 43 molecules that react on heating, and 18 of 27 that leave whole, which misses. Another 5 of its slowest cases hadn't ended. No rate was checked for a precursor of Mo, Ru or Hf, on a native oxide, or for any precursor on a layer. The SiO₂ slab isn't in its lowest form. The values here count from the slab as it was prepared, unless they say otherwise.", "definitions": "Energies are electronic ones, in eV, with no zero-point term. A binding energy, a top and a reaction energy count from the surface and the molecule apart, and are negative where they lie lower. A reaction's top is its highest saddle, or what stands in for one, and its products may lie higher still. Its barrier is that top above the whole molecule's bound state, as it's given. No barrier was searched between that state and the gas or a path's start, so the desorption barrier is taken as the binding's size. A reaction's values are those of the site where its path was followed, and its product may lie lower at another. A table of the fastest reaction's rates takes each method's own fastest at each temperature. But on a layer each reaction's way in from the gas was followed too, and gives the top where it's the harder step. A layer's loss counts from the intact layer, with any co-reactant apart. It's that of one of the better-held molecules, so a weaker one may go sooner, and the last ones later. A method that has no value for it is given r²SCAN+rVV10's in the fates. Those and the uptakes are a freshly dosed layer's, before any co-reactant. A star marks what is bound to the surface, and ·H a molecule or ligand that has taken up a hydrogen.", "rates": {"about": "Rates are by transition-state theory, from each named method's energies on r²SCAN+rVV10's structures, with a value for each temperature. The spread is the range of the methods' logarithms. rev-vdW-DF2 and optB88-vdW are close kin, so their agreement shows little. Gases are ideal, with their translation, rigid rotation, symmetry number and spin. Calculated vibrations are r²SCAN+rVV10's harmonic ones, of the whole molecule and of the surface's light atoms that it engages. A small imaginary one counts as real, and any under 50 cm⁻¹ is raised to that. Estimated vibrations come from a rule of ours, which turns a gas's rigid motions into soft vibrations and is fitted to calculated ones, so their prefactors are only typical ones. On 919 calculated states, most of them outside that fit, it misses the free energy's thermal part by 12% on average (about 13-fold in a rate at 280 °C), and by far more with bulky ligands, so it's shifted to match a like calculated state where there is one. For a bulky precursor that is bonded or reacting on an insulator's layer, that shift instead comes from fits of ours to how tightly its structure is held, made on about 4,000 calculated states. With each face left out in turn, they miss those states' thermal part by 5% on average (about threefold in a rate at 250 °C). They're less sure in the most crowded states, and at a top that is no saddle. On a conductor's layer the same fits are used, and are less sure, since they were made on insulators. They're corrected there by half of their mean miss on the clean face, for that precursor or else for others. Every site is taken to cover 0.2 nm², to match the calculated one, to ignore its neighbours and to trap each molecule that strikes it while it's empty. Desorption follows from that by detailed balance. “At once” marks a constant over kT/h, about 10¹³ s⁻¹, where this theory fails and no spread is given. A reaction's rate is how fast an unreacted site is converted for good, if that were its only reaction. A product can fall back until its by-product leaves, or until a further step uses it up, which is assumed to take a second. Only the time that a site spends unreacted is counted, so a rate can exceed that step's. A layer's group that leaves as a molecule counts as lost only once it's in the gas. An H atom that splits off an arriving molecule on a metal is assumed not to return. The rate includes the wait for a molecule, so it can't exceed the collisions, and methods that all reach that limit may still differ on the barrier. Tunnelling, other conformers and a weakly bound molecule's free gliding are left out, so the spread isn't the whole error. These are single steps on an ideal face, and not rates of growth.", "celsius": [150, 250, 350], "pressures_Pa": {"precursor": 10, "inhibitor": 100, "co-reactant": 100}}, "surfaces": {"Ru(0001)": {"is": "bare Ru(0001)", "work_function_eV": {"r²SCAN+rVV10": 5.15}}, "SiO₂": {"is": "amorphous SiO₂ with 4.1 OH per nm²", "note": "This is one patch of 1.5 nm² of one glass, whose sites differ from each other and from other patches'. It has strained small rings, and hollows about 5 Å deep.", "slab's_band_edges_from_the_vacuum_eV": {"r²SCAN+rVV10": {"highest_filled": -8.15, "lowest_empty": -1.93}, "HSE06-D3(BJ)": {"highest_filled": -9.09, "lowest_empty": -1.75}}}}, "precursor_on_the_clean_surfaces": {"Ru(0001)": {"cell": "1.01 nm², 64 atoms before the gas, 3×3 k-points and 540 eV", "whole_molecule": {"held_by": "9 bonds between its C and the face's Ru, 3 bonds between its O and the face's Ru and 3 bonds between its Ru and the face's Ru", "shortest_distances_Å": {"its C to the face's Ru": 2.13, "its O to the face's Ru": 2.13, "its Ru to the face's Ru": 2.76}, "its_most_stretched_bond": "C–O, by 9%", "bader_charge_of_the_bound_molecule_e": -1.49, "binding_energy_eV": {"r²SCAN+rVV10": -4.23, "rev-vdW-DF2": -3.58, "optB88-vdW": -3.28, "spread": "0.95 eV (22%)"}, "vibrations": "calculated", "desorption": {"log10_prefactor_per_second_at_250_C": 20.9, "log10_rate_constant_per_second": {"r²SCAN+rVV10": [-29.4, -19.8, -13.3], "rev-vdW-DF2": [-21.7, -13.5, -8.0], "optB88-vdW": [-18.2, -10.7, -5.6], "spread": [11.2, 9.1, 7.7]}}}, "fastest_reaction_by_r²SCAN+rVV10_at_250_C": {"equation": "Ru(chd)(CO)₃ → Ru(chd)(CO)₂* + CO*", "doubts": ["Some of these results are doubtful; see the notes after them."], "sort": "scission of its Ru–CO bond", "lengths_at_its_top_Å": {"Ru–C, parting": 2.95}, "bader_charge_of_the_gas's_atoms_at_its_end_e": -1.12, "barrier_eV": {"r²SCAN+rVV10": 0.16, "rev-vdW-DF2": 0.14, "optB88-vdW": 0.06, "spread": "0.10 eV (62%)"}, "reaction_energy_eV": {"r²SCAN+rVV10": -4.79, "rev-vdW-DF2": -4.15, "optB88-vdW": -3.99, "spread": "0.80 eV (17%)"}, "vibrations": "calculated", "log10_prefactor_per_second_at_250_C": 13.0, "notes_on_the_results": {"doubts": ["Its reaction energy is that of a lower form of the product, to which no way was calculated."]}}, "log10_rate_of_the_fastest_reaction_per_site_per_second": {"r²SCAN+rVV10": [4.2, 4.1, 4.1], "rev-vdW-DF2": [4.2, 4.1, 4.1], "optB88-vdW": [4.2, 4.2, 4.1], "spread": [0.0, 0.1, 0.0]}, "other_reactions": [{"equation": "Ru(chd)(CO)₃ → C₉H₇O₃Ru* + H*, by C–H scission", "doubts": ["Some of these results are doubtful; see the notes after them."], "r²SCAN+rVV10": {"reaction_energy_eV": -3.67}, "notes_on_the_results": {"doubts": ["Another proposed path, which might be lower, came to nothing in DFT."]}}]}, "SiO₂": {"cell": "1.45 nm², 101 atoms before the gas, 1×1 k-points and 540 eV", "whole_molecule": {"held_by": "2 hydrogen bonds between its O and the face's H", "shortest_distances_Å": {"its O to the face's H": 1.79}, "bader_charge_of_the_bound_molecule_e": 0.03, "binding_energy_eV": {"r²SCAN+rVV10": -0.96, "rev-vdW-DF2": -0.81, "optB88-vdW": -1.17, "HSE06-D3(BJ)": -1.04, "ωB97M-V": -0.96, "spread": "0.36 eV (37%)"}, "vibrations": "calculated", "desorption": {"log10_prefactor_per_second_at_250_C": 19.0, "log10_rate_constant_per_second": {"r²SCAN+rVV10": [8.9, 10.8, 12.1], "rev-vdW-DF2": [10.7, 12.3, "at once"], "optB88-vdW": [6.4, 8.8, 10.4], "HSE06-D3(BJ)": [7.9, 10.1, 11.5], "ωB97M-V": [8.9, 10.8, 12.1], "spread": [4.3, 3.5, null]}}}, "fastest_reaction_by_r²SCAN+rVV10_at_250_C": {"equation": "Ru(chd)(CO)₃ → Ru(chd)(CO)₂* + CO", "doubts": ["Some of these results are doubtful; see the notes after them."], "sort": "loss of its CO to the gas", "lengths_at_its_top_Å": {"Ru–C, parting": 3.04, "Ru–O, forming": 2.7}, "barrier_eV": {"r²SCAN+rVV10": 1.84, "rev-vdW-DF2": 1.8, "optB88-vdW": 1.75, "HSE06-D3(BJ)": 1.83, "ωB97M-V": 1.55, "spread": "0.29 eV (16%)"}, "reaction_energy_with_the_by_product_in_the_gas_eV": {"r²SCAN+rVV10": 0.91, "rev-vdW-DF2": 0.96, "optB88-vdW": 0.65, "HSE06-D3(BJ)": 0.76, "ωB97M-V": 0.55, "spread": "0.41 eV (45%)"}, "the_same_with_the_product_settled_to_a_lower_form_which_the_rates_do_not_use_eV": {"r²SCAN+rVV10": 0.72, "rev-vdW-DF2": 0.78, "optB88-vdW": 0.41, "HSE06-D3(BJ)": 0.58, "ωB97M-V": 0.39, "spread": "0.39 eV (54%)"}, "desorption_barrier_of_the_by_product_eV": {"r²SCAN+rVV10": 0.13, "rev-vdW-DF2": 0.11, "optB88-vdW": 0.16, "HSE06-D3(BJ)": 0.14, "ωB97M-V": 0.12, "spread": "0.05 eV (38%)"}, "vibrations": "calculated and estimated", "log10_prefactor_per_second_at_250_C": 14.9, "notes_on_the_results": {"doubts": ["Another proposed path, which might be lower, came to nothing in DFT."]}}, "log10_rate_of_the_fastest_reaction_per_site_per_second": {"r²SCAN+rVV10": [-8.2, -9.3, -7.9], "rev-vdW-DF2": [-10.3, -10.4, -8.8], "optB88-vdW": [-5.8, -6.6, -5.6], "HSE06-D3(BJ)": [-9.1, -8.5, -7.2], "ωB97M-V": [-7.9, -6.6, -5.6], "spread": [4.5, 3.8, 3.2]}, "other_reactions": [{"equation": "O–H* + Ru(chd)(CO)₃ → O–Ru(CO)₃(chd·H)*", "doubts": ["Its top is the highest structure on the lowest way through all that DFT's search calculated, and may be no true saddle."], "r²SCAN+rVV10": {"reaction_energy_eV": -0.69}, "notes_on_the_results": {"doubts": ["At 250 °C its product mostly falls back."]}}]}}, "inhibitor_on_the_clean_surfaces": {"Ru(0001)": {"cell": "1.01 nm², 64 atoms before the gas, 3×3 k-points and 540 eV", "whole_molecule": {"held_by": "1 bond between its O and the face's Ru", "shortest_distances_Å": {"its O to the face's Ru": 2.15}, "its_most_stretched_bond": "O–H, by 4%", "bader_charge_of_the_bound_molecule_e": -0.04, "binding_energy_eV": {"r²SCAN+rVV10": -1.11, "rev-vdW-DF2": -0.92, "optB88-vdW": -0.95, "spread": "0.19 eV (17%)"}, "vibrations": "calculated", "desorption": {"log10_prefactor_per_second_at_250_C": 16.7, "log10_rate_constant_per_second": {"r²SCAN+rVV10": [4.2, 6.6, 8.2], "rev-vdW-DF2": [6.4, 8.4, 9.7], "optB88-vdW": [6.1, 8.1, 9.5], "spread": [2.2, 1.8, 1.5]}}}, "fastest_reaction_by_r²SCAN+rVV10_at_250_C": {"equation": "AcOH → OAc* + H*, by O–H scission", "doubts": ["Some of these results are doubtful; see the notes after them."], "sort": "scission of its O–H bond", "lengths_at_its_top_Å": {"O–H, parting": 1.25}, "bader_charge_of_the_gas's_atoms_at_its_end_e": -0.89, "barrier_eV": {"r²SCAN+rVV10": 0.39, "rev-vdW-DF2": 0.41, "optB88-vdW": 0.44, "spread": "0.05 eV (13%)"}, "top_eV": {"r²SCAN+rVV10": -0.72, "rev-vdW-DF2": -0.51, "optB88-vdW": -0.51, "spread": "0.21 eV (29%)"}, "reaction_energy_eV": {"r²SCAN+rVV10": -2.26, "rev-vdW-DF2": -1.93, "optB88-vdW": -1.94, "spread": "0.33 eV (15%)"}, "vibrations": "calculated and estimated", "log10_prefactor_per_second_at_250_C": 12.8, "notes_on_the_results": {"doubts": ["Its reaction energy is that of a lower form of the product, to which no way was calculated."]}}, "log10_rate_of_the_fastest_reaction_per_site_per_second": {"r²SCAN+rVV10": [5.5, 5.5, 5.4], "rev-vdW-DF2": [5.5, 5.5, 5.4], "optB88-vdW": [5.5, 5.5, 5.4], "spread": [0.0, 0.0, 0.0]}, "other_reactions": [{"equation": "AcOH → C₂H₃O₂* + H*, by C–H scission", "doubts": ["Some of these results are doubtful; see the notes after them."], "r²SCAN+rVV10": {"reaction_energy_eV": -1.68}, "notes_on_the_results": {"doubts": ["Its reaction energy is that of a lower form of the product, to which no way was calculated."]}}]}, "SiO₂": {"cell": "1.45 nm², 101 atoms before the gas, 1×1 k-points and 540 eV", "whole_molecule": {"held_by": "2 hydrogen bonds between its O and the face's H and 1 hydrogen bond between its H and the face's O", "shortest_distances_Å": {"its O to the face's H": 1.74, "its H to the face's O": 1.82}, "bader_charge_of_the_bound_molecule_e": 0.03, "binding_energy_eV": {"r²SCAN+rVV10": -1.1, "rev-vdW-DF2": -1.05, "optB88-vdW": -1.18, "HSE06-D3(BJ)": -1.12, "ωB97M-V": -1.06, "spread": "0.13 eV (12%)"}, "vibrations": "calculated", "desorption": {"log10_prefactor_per_second_at_250_C": 17.8, "log10_rate_constant_per_second": {"r²SCAN+rVV10": [5.9, 8.2, 9.7], "rev-vdW-DF2": [6.5, 8.7, 10.1], "optB88-vdW": [4.9, 7.4, 9.0], "HSE06-D3(BJ)": [5.7, 8.0, 9.6], "ωB97M-V": [6.4, 8.6, 10.0], "spread": [1.6, 1.3, 1.1]}}}, "fastest_reaction_by_r²SCAN+rVV10_at_250_C": {"equation": "OH* + AcOH → OAc* + H₂O", "sort": "condensation of its O–H with the face's O–H group", "lengths_at_its_top_Å": {"O–H, parting": 1.17, "Si–O, parting": 1.78, "H–O, forming": 1.22, "Si–O, forming": 1.84}, "barrier_eV": {"r²SCAN+rVV10": 1.08, "rev-vdW-DF2": 1.09, "optB88-vdW": 1.15, "HSE06-D3(BJ)": 1.16, "ωB97M-V": 1.15, "spread": "0.08 eV (7%)"}, "top_eV": {"r²SCAN+rVV10": -0.02, "rev-vdW-DF2": 0.04, "optB88-vdW": -0.04, "HSE06-D3(BJ)": 0.04, "ωB97M-V": 0.09, "spread": "0.13 eV"}, "reaction_energy_with_the_by_product_in_the_gas_eV": {"r²SCAN+rVV10": 0.02, "rev-vdW-DF2": 0.08, "optB88-vdW": -0.01, "HSE06-D3(BJ)": 0.03, "ωB97M-V": -0.02, "spread": "0.10 eV"}, "the_same_with_the_product_settled_to_a_lower_form_which_the_rates_do_not_use_eV": {"r²SCAN+rVV10": -0.14, "rev-vdW-DF2": -0.14, "optB88-vdW": -0.2, "HSE06-D3(BJ)": -0.17, "ωB97M-V": -0.16, "spread": "0.06 eV (43%)"}, "desorption_barrier_of_the_by_product_eV": {"r²SCAN+rVV10": 0.55, "rev-vdW-DF2": 0.53, "optB88-vdW": 0.59, "HSE06-D3(BJ)": 0.54, "ωB97M-V": 0.48, "spread": "0.11 eV (20%)"}, "vibrations": "calculated", "log10_prefactor_per_second_at_250_C": 12.2}, "log10_rate_of_the_fastest_reaction_per_site_per_second": {"r²SCAN+rVV10": [-0.1, 0.0, 0.0], "rev-vdW-DF2": [-0.7, -0.6, -0.6], "optB88-vdW": [-0.5, 0.1, 0.1], "HSE06-D3(BJ)": [-0.9, -0.6, -0.6], "ωB97M-V": [-1.3, -1.1, -0.9], "spread": [1.2, 1.2, 1.0]}, "other_reactions": [{"equation": "AcOH → OAc* + H*, by O–H scission, opening one of the face's Si–O bonds", "doubts": ["Its top is the highest structure on the lowest way through all that DFT's search calculated, and may be no true saddle.", "Some of these results are doubtful; see the notes after them."], "r²SCAN+rVV10": {"reaction_energy_eV": -0.92}, "notes_on_the_results": {"doubts": ["At 250 °C its product mostly falls back.", "Its top has no imaginary vibration among the atoms that were moved, so it's very flat, or needs more of the face to move."]}}]}}, "inhibitor_layers": {"Ru(0001)": {"form": "a layer of C₂H₃O₂ from AcOH, held by O–Ru bonds (AcOH → C₂H₃O₂* + ½ H₂)", "molecules_in_the_cell": 12, "molecules_per_nm2": 7.6, "height_Å": 4.6, "bonds_to_the_face": {"O–Ru": {"for_each_molecule": 2.0, "mean_Å": 2.08}}, "share_of_the_face_hidden_from_above": 0.99, "widest_opening_from_above_Å": 0.4, "widest_opening_with_one_missing_Å": 2.1, "energy_of_adding_the_first_eV": {"r²SCAN+rVV10": -1.55, "rev-vdW-DF2": -1.35, "optB88-vdW": -1.44, "spread": "0.20 eV (13%)"}, "loss_by_heat": {"equation": "C₂H₃O₂* → C₂H₃O* + O*", "doubts": ["An acid's layer on a metal may also decompose by C–H scission, which wasn't searched, and so may go far sooner than this.", "Some of these results are doubtful; see the notes after them."], "top_eV": {"r²SCAN+rVV10": 2.78, "rev-vdW-DF2": 2.71, "optB88-vdW": 2.79, "spread": "0.08 eV (3%)"}, "reaction_energy_eV": {"r²SCAN+rVV10": 2.07, "rev-vdW-DF2": 2.01, "optB88-vdW": 2.04, "spread": "0.06 eV (3%)"}, "vibrations": "calculated and estimated", "log10_rate_of_crossing_its_top_per_molecule_per_second": {"r²SCAN+rVV10": [-19.1, -12.9, -8.7], "rev-vdW-DF2": [-18.3, -12.3, -8.2], "optB88-vdW": [-19.3, -13.0, -8.8], "spread": [1.0, 0.7, 0.6]}, "notes_on_the_results": {"doubts": ["By r²SCAN+rVV10 at 250 °C its product mostly falls back, so its rate of crossing is an upper limit on its decomposing by this path.", "In C₂H₃O₂* → C₂H₃O* + O* nothing was followed to the gas. Its products lie where the path ended, which may be far above their lowest places. So the molecule may decompose nearly as fast as it crosses that top."]}}, "loss_by_H₂": {"equation": "C₂H₃O₂* + H₂ → AcOH + H*", "doubts": ["Some of these results are doubtful; see the notes after them."], "reaction_energy_with_the_by_product_in_the_gas_eV": {"r²SCAN+rVV10": 1.78, "rev-vdW-DF2": 1.55, "optB88-vdW": 1.76, "spread": "0.23 eV (13%)"}, "vibrations": "calculated", "notes_on_the_results": {"doubts": ["This is of H₂'s binding. The face has rearranged under the bound molecule, in that 1 of its Ru–O bonds parted. The binding includes that, and no barrier to it was searched for."]}}}, "SiO₂": {"form": "a layer of C₂H₃O₂ from AcOH, held by O–Si bonds, in place of some of the face's OH (AcOH + OH* → C₂H₃O₂* + H₂O)", "molecules_in_the_cell": 5, "molecules_per_nm2": 3.4, "height_Å": 2.2, "bonds_to_the_face": {"O–Si": {"for_each_molecule": 1.0, "mean_Å": 1.65}}, "hydrogen_bonds": {"the face's O–H to its O": {"for_each_molecule": 0.2, "mean_Å": 1.73}}, "share_of_the_face_hidden_from_above": 0.6, "widest_opening_from_above_Å": 4.5, "widest_opening_with_one_missing_Å": 7.0, "face's_protons_left_in_the_cell": {"O–H": 1}, "energy_of_adding_the_first_eV": {"r²SCAN+rVV10": -0.14, "rev-vdW-DF2": -0.14, "optB88-vdW": -0.2, "HSE06-D3(BJ)": -0.17, "ωB97M-V": -0.16, "spread": "0.06 eV (43%)"}, "loss_by_heat": {"equation": "C₂H₃O₂* + H* → AcOH", "doubts": ["Some of these results are doubtful; see the notes after them."], "top_eV": {"r²SCAN+rVV10": 1.04, "rev-vdW-DF2": 0.92, "optB88-vdW": 0.96, "HSE06-D3(BJ)": 1.13, "ωB97M-V": 1.04, "spread": "0.21 eV (20%)"}, "reaction_energy_with_the_by_product_in_the_gas_eV": {"r²SCAN+rVV10": 1.58, "rev-vdW-DF2": 1.35, "optB88-vdW": 1.54, "HSE06-D3(BJ)": 1.57, "ωB97M-V": 1.6, "spread": "0.25 eV (16%)"}, "vibrations": "calculated", "log10_rate_per_molecule_per_second": {"r²SCAN+rVV10": [0.2, 3.3, 5.2], "rev-vdW-DF2": [2.6, 4.8, 6.3], "optB88-vdW": [0.8, 3.9, 5.8], "HSE06-D3(BJ)": [0.0, 2.8, 4.6], "ωB97M-V": [0.0, 3.3, 5.2], "spread": [2.6, 2.0, 1.7]}, "notes_on_the_results": {"doubts": ["The step C₂H₃O₂* + H* → AcOH uses up a cell's 1 remaining acidic H, so by itself it can take at most 1 of its 5 molecules, and only thins the layer.", "The layer is crowded, in that its weakest molecule gains 0.3 eV less than a lone one in r²SCAN+rVV10. Any one molecule's loss can relieve that, so a fast loss may only thin the layer."]}}, "loss_by_H₂": {"equation": "C₂H₃O₂* + H₂ → AcOH + H*", "doubts": ["Some of these results are doubtful; see the notes after them."], "reaction_energy_with_the_by_product_in_the_gas_eV": {"r²SCAN+rVV10": 1.15, "rev-vdW-DF2": 1.04, "optB88-vdW": 1.22, "HSE06-D3(BJ)": 1.04, "ωB97M-V": 1.14, "spread": "0.18 eV (16%)"}, "vibrations": "calculated", "notes_on_the_results": {"doubts": ["The layer is crowded, in that its weakest molecule gains 0.3 eV less than a lone one in r²SCAN+rVV10. Any one molecule's loss can relieve that, so a fast loss may only thin the layer."]}}}}, "precursor_on_a_full_layer": {"Ru(0001)": {"cell": "1.57 nm², with 184 atoms in the slab and its layer, 2×2 k-points and a cutoff of 540 eV", "whole_molecule": {"held_by": "no bond or hydrogen bond, going by distances", "shortest_distances_Å": {"its H to an inhibitor's H": 2.27}, "height_of_its_Ru_above_the_undisturbed_layer's_highest_heavy_atom_Å": 4.3, "bader_charge_of_the_bound_molecule_e": -0.01, "binding_energy_eV": {"r²SCAN+rVV10": -0.46, "rev-vdW-DF2": -0.39, "optB88-vdW": -0.59, "spread": "0.20 eV (43%)"}, "vibrations": "estimated", "desorption": {"log10_rate_constant_per_second": {"r²SCAN+rVV10": ["at once", "at once", "at once"], "rev-vdW-DF2": ["at once", "at once", "at once"], "optB88-vdW": [12.3, "at once", "at once"]}}}, "fastest_reaction_by_r²SCAN+rVV10_at_250_C": {"equation": "[C₂H₃O₂]* + Ru(chd)(CO)₃ → [C₂H₃O₂]Ru(chd)(CO)₂* + CO, where the inhibitor's group is in square brackets", "doubts": ["Some of these results are doubtful; see the notes after them."], "sort": "an attack at a lone pair of the inhibitor's O", "lengths_at_its_top_Å": {"Ru–C, parting": 2.82, "Ru–O, forming": 2.82}, "barrier_eV": {"rev-vdW-DF2": 2.36, "optB88-vdW": 2.29}, "reaction_energy_with_the_by_product_in_the_gas_eV": {"r²SCAN+rVV10": 1.47, "rev-vdW-DF2": 1.54, "optB88-vdW": 1.31, "spread": "0.23 eV (16%)"}, "desorption_barrier_of_the_by_product_eV": {"r²SCAN+rVV10": 0.15, "rev-vdW-DF2": 0.13, "optB88-vdW": 0.19, "spread": "0.06 eV (40%)"}, "vibrations": "estimated", "log10_prefactor_per_second_at_250_C": 12.4, "notes_on_the_results": {"doubts": ["Its saddle wasn't followed down to the reactants and the products."]}}, "log10_rate_of_the_fastest_reaction_per_site_per_second": {"rev-vdW-DF2": [-25.4, -20.9, -17.8], "optB88-vdW": [-22.2, -18.3, -15.6]}}, "SiO₂": {"note": "These take the layer as given, though r²SCAN+rVV10 doesn't show it to stay at 150 or 250 or 350 °C.", "cell": "1.45 nm², with 126 atoms in the slab and its layer, 1×1 k-points and a cutoff of 540 eV", "whole_molecule": {"held_by": "no bond or hydrogen bond, going by distances", "shortest_distances_Å": {"its H to an inhibitor's O": 2.53}, "height_of_its_Ru_above_the_undisturbed_layer's_highest_heavy_atom_Å": 0.6, "bader_charge_of_the_bound_molecule_e": 0.01, "binding_energy_eV": {"r²SCAN+rVV10": -0.73, "rev-vdW-DF2": -0.63, "optB88-vdW": -0.94, "HSE06-D3(BJ)": -0.75, "ωB97M-V": -0.8, "spread": "0.31 eV (42%)"}, "vibrations": "estimated", "desorption": {"log10_prefactor_per_second_at_250_C": 18.1, "log10_rate_constant_per_second": {"r²SCAN+rVV10": [10.6, 12.1, 13.0], "rev-vdW-DF2": [11.9, "at once", "at once"], "optB88-vdW": [8.2, 10.1, 11.4], "HSE06-D3(BJ)": [10.5, 11.9, 12.9], "ωB97M-V": [9.8, 11.4, 12.5], "spread": [3.7, null, null]}}}, "fastest_reaction_by_r²SCAN+rVV10_at_250_C": {"equation": "Ru(chd)(CO)₃ → Ru(chd)(CO)₂* + CO", "sort": "loss of its CO to the gas", "lengths_at_its_top_Å": {"Ru–C, parting": 3.77, "Ru–O, forming": 3.17}, "barrier_eV": {"r²SCAN+rVV10": 1.73, "rev-vdW-DF2": 1.69, "optB88-vdW": 1.56, "HSE06-D3(BJ)": 1.64, "ωB97M-V": 1.48, "spread": "0.25 eV (14%)"}, "reaction_energy_with_the_by_product_in_the_gas_eV": {"r²SCAN+rVV10": 1.01, "rev-vdW-DF2": 1.14, "optB88-vdW": 0.78, "HSE06-D3(BJ)": 0.97, "ωB97M-V": 0.65, "spread": "0.49 eV (49%)"}, "desorption_barrier_of_the_by_product_eV": {"r²SCAN+rVV10": 0.28, "rev-vdW-DF2": 0.25, "optB88-vdW": 0.38, "HSE06-D3(BJ)": 0.29, "ωB97M-V": 0.3, "spread": "0.13 eV (46%)"}, "vibrations": "estimated", "log10_prefactor_per_second_at_250_C": 13.5}, "log10_rate_of_the_fastest_reaction_per_site_per_second": {"r²SCAN+rVV10": [-13.3, -10.9, -9.3], "rev-vdW-DF2": [-14.0, -11.5, -9.7], "optB88-vdW": [-8.8, -7.3, -6.2], "HSE06-D3(BJ)": [-12.0, -9.9, -8.4], "ωB97M-V": [-9.5, -7.8, -6.6], "spread": [5.2, 4.2, 3.5]}, "other_reactions": [{"equation": "O–H* + Ru(chd)(CO)₃ → O–Ru(CO)₃(chd·H)*", "r²SCAN+rVV10": {"reaction_energy_eV": 1.27}, "notes_on_the_results": {"doubts": ["At 250 °C its product mostly falls back."]}}]}}, "precursor_on_a_layer_with_one_molecule_missing": {"Ru(0001)": {"cell": "1.57 nm², with 177 atoms in the slab and its layer, 2×2 k-points and a cutoff of 540 eV", "whole_molecule": {"held_by": "no bond or hydrogen bond, going by distances", "shortest_distances_Å": {"its C to an inhibitor's H": 2.52}, "height_of_its_Ru_above_the_undisturbed_layer's_highest_heavy_atom_Å": 2.6, "bader_charge_of_the_bound_molecule_e": -0.01, "binding_energy_eV": {"r²SCAN+rVV10": -0.52, "rev-vdW-DF2": -0.36, "optB88-vdW": -0.63, "spread": "0.27 eV (52%)"}, "vibrations": "estimated", "desorption": {"log10_rate_constant_per_second": {"r²SCAN+rVV10": ["at once", "at once", "at once"], "rev-vdW-DF2": ["at once", "at once", "at once"], "optB88-vdW": [11.9, "at once", "at once"]}}}, "fastest_reaction_by_r²SCAN+rVV10_at_250_C": {"equation": "Ru(chd)(CO)₃ → C₉H₇O₃Ru* + H*, by C–H scission", "doubts": ["Some of these results are doubtful; see the notes after them."], "sort": "scission of one of its C–H bonds", "lengths_at_its_top_Å": {"C–H, parting": 1.91}, "barrier_eV": {"r²SCAN+rVV10": 1.81, "rev-vdW-DF2": 1.89, "optB88-vdW": 1.88, "spread": "0.08 eV (4%)"}, "reaction_energy_eV": {"r²SCAN+rVV10": 0.4, "rev-vdW-DF2": 0.52, "optB88-vdW": 0.36, "spread": "0.16 eV (40%)"}, "vibrations": "estimated", "log10_prefactor_per_second_at_250_C": 12.1, "notes_on_the_results": {"doubts": ["By r²SCAN+rVV10 at 250 °C its H could return within a second, so its rate holds only if that H is carried off.", "Its product has a RuC₉H₇O₃ with no bond to the face or the layer. Whether that would stay wasn't calculated."]}}, "log10_rate_of_the_fastest_reaction_per_site_per_second": {"r²SCAN+rVV10": [-16.2, -13.5, -11.7], "rev-vdW-DF2": [-19.1, -15.9, -13.6], "optB88-vdW": [-15.9, -13.3, -11.4], "spread": [3.2, 2.6, 2.2]}}, "SiO₂": {"note": "These take the layer as given, though r²SCAN+rVV10 doesn't show it to stay at 150 or 250 or 350 °C.", "cell": "1.45 nm², with 121 atoms in the slab and its layer, 1×1 k-points and a cutoff of 540 eV", "whole_molecule": {"held_by": "no bond or hydrogen bond, going by distances", "shortest_distances_Å": {"its O to an inhibitor's C": 2.8}, "height_of_its_Ru_above_the_undisturbed_layer's_highest_heavy_atom_Å": 0.1, "bader_charge_of_the_bound_molecule_e": 0.0, "binding_energy_eV": {"r²SCAN+rVV10": -0.7, "rev-vdW-DF2": -0.57, "optB88-vdW": -0.87, "HSE06-D3(BJ)": -0.7, "ωB97M-V": -0.75, "spread": "0.30 eV (43%)"}, "vibrations": "estimated", "desorption": {"log10_prefactor_per_second_at_250_C": 18.1, "log10_rate_constant_per_second": {"r²SCAN+rVV10": [11.0, 12.4, "at once"], "rev-vdW-DF2": [12.6, "at once", "at once"], "optB88-vdW": [9.1, 10.8, 12.0], "HSE06-D3(BJ)": [11.1, 12.4, "at once"], "ωB97M-V": [10.4, 11.9, 12.8], "spread": [3.5, null, null]}}}, "fastest_reaction_by_r²SCAN+rVV10_at_250_C": {"equation": "Ru(chd)(CO)₃ → Ru(chd)(CO)₂* + CO, at another place", "sort": "loss of its CO to the gas, at another place", "lengths_at_its_top_Å": {"Ru–C, parting": 3.23, "Ru–O, forming": 2.94}, "barrier_eV": {"r²SCAN+rVV10": 1.65, "rev-vdW-DF2": 1.62, "optB88-vdW": 1.47, "HSE06-D3(BJ)": 1.61, "ωB97M-V": 1.41, "spread": "0.24 eV (15%)"}, "reaction_energy_with_the_by_product_in_the_gas_eV": {"r²SCAN+rVV10": 0.92, "rev-vdW-DF2": 1.04, "optB88-vdW": 0.67, "HSE06-D3(BJ)": 0.88, "ωB97M-V": 0.56, "spread": "0.48 eV (52%)"}, "desorption_barrier_of_the_by_product_eV": {"r²SCAN+rVV10": 0.17, "rev-vdW-DF2": 0.14, "optB88-vdW": 0.2, "HSE06-D3(BJ)": 0.16, "ωB97M-V": 0.17, "spread": "0.06 eV (35%)"}, "vibrations": "calculated and estimated", "log10_prefactor_per_second_at_250_C": 14.3}, "log10_rate_of_the_fastest_reaction_per_site_per_second": {"r²SCAN+rVV10": [-11.9, -9.6, -8.0], "rev-vdW-DF2": [-13.1, -10.6, -8.9], "optB88-vdW": [-7.9, -6.3, -5.3], "HSE06-D3(BJ)": [-11.4, -9.2, -7.7], "ωB97M-V": [-8.4, -6.8, -5.6], "spread": [5.2, 4.3, 3.6]}, "other_reactions": [{"equation": "O–H* + Ru(chd)(CO)₃ → O–Ru(CO)₃(chd·H)*", "doubts": ["Some of these results are doubtful; see the notes after them."], "r²SCAN+rVV10": {"reaction_energy_eV": -0.04}, "notes_on_the_results": {"doubts": ["At 250 °C its product mostly falls back.", "Its saddle wasn't followed down to the reactants and the products."]}}]}}, "comparison": {"about": "These are calculated steps on ideal slabs, and no forecast of whether or where a film grows, even where the methods agree. A rule that we built on such steps called 22 of 50 published cases of selective deposition rightly (44%), where always saying “no selectivity” gets 25. What follows comes from the same states as the rates above. The precursor's uptake is how often an empty site gains it for at least a second. Where the bound molecule stays that long, every collision is assumed to count, less any that a calculated saddle before that state turns back. Otherwise it's the collisions times the chance of its likeliest reaction that leaves its central atom there. It has a range where a product can fall back or carry that atom off, or where the whole molecule, if it ignored its neighbours, would fill most sites but leaves within a second, as the further step that uses that state up takes a second or no time. Where r²SCAN+rVV10 has a by-product leave within that second, its calculated exit is the further step, and gives no range. By our own criterion the inhibitor stays where a lone molecule takes the layer's form within 100 s at 100 Pa, and then can't return to the gas within a second. A form that loses an H to a metal, or an acidic one to a bare metallic nitride's N or a metal's adsorbed O (whose hop to the metal is assumed), stays instead unless it's over 0.2 eV uphill in free energy, with that H adsorbed or gone as H₂ at 0.1 Pa, and always where we lack the H's energy. The layer is then taken to be complete, unless heat removes one of its molecules, or takes one over the top of a scission on a metal (other than a β hydrogen's), within a second, which may only thin it, and the precursor then has no rate. Nor has it where a form that wouldn't last crosses such a top, or loses one of two fragments other than H, sooner than it returns to the gas. Otherwise, where no form stays the surface is taken to be clean, though a few molecules may still break there, and where only another form does, whose layer wasn't calculated, the precursor has no rate. A layer is full by our own cut-off on what a further molecule gains, and a missing molecule's site is as it was before the inhibitor came. Further bonds, cross-links and reactions of a molecule's leftover ligands are left out, and only a few sorts of loss were searched. A form that has given off a by-product is assumed not to return, though on a hydroxylated oxide it might, by taking a neighbouring OH's proton.", "the_inhibitor's_fate": {"Ru(0001)": {"note": "These leave out a possible way of decomposing, which wasn't searched.", "r²SCAN+rVV10": ["stays", "stays", "stays"], "rev-vdW-DF2": ["stays", "stays", "stays"], "optB88-vdW": ["stays", "stays", "stays"]}, "SiO₂": {"r²SCAN+rVV10": ["is thinned by heat", "is thinned by heat", "is thinned by heat"], "rev-vdW-DF2": ["is thinned by heat", "is thinned by heat", "is thinned by heat"], "optB88-vdW": ["is thinned by heat", "is thinned by heat", "is thinned by heat"], "HSE06-D3(BJ)": ["stays", "is thinned by heat", "is thinned by heat"], "ωB97M-V": ["is thinned by heat", "is thinned by heat", "is thinned by heat"]}}, "log10_of_the_precursor's_uptake_on_Ru(0001)_over_that_on_SiO₂": {"without the inhibitor": {"r²SCAN+rVV10": ["4.6 to 12.4", "4.8 to 13.5", "4.9 to 12.0"], "rev-vdW-DF2": ["5.1 to 14.5", "5.2 to 14.6", "5.3 to 12.9"], "optB88-vdW": ["1.5 to 10.0", "2.3 to 10.7", "2.8 to 9.7"], "spread": [4.5, 3.9, 3.2]}}, "at_250_C": {"the inhibitor": "By r²SCAN+rVV10, on Ru(0001) the inhibitor stays, and on SiO₂ it is thinned by heat. On Ru(0001) the layer may decompose far sooner than calculated, by a scission that wasn't searched. On SiO₂ heat removes a better-held molecule of the layer in about 10^-3 s (C₂H₃O₂* + H* → AcOH, +1.6 eV), but that uses up the acidic H, and so only thins it. What that leaves can differ from the calculated gap. The film's own surface is like Ru(0001), so in this model further doses of the inhibitor would fare on the film as they do there.", "without the inhibitor": "By r²SCAN+rVV10, on Ru(0001) the precursor binds by 4.2 eV and stays, and is assumed to be taken up at every collision, which is an upper limit, as any barrier on its way in is left out. On SiO₂ the precursor is taken up by reacting (Ru(chd)(CO)₃ → Ru(chd)(CO)₂* + CO), at about 10^-9 s⁻¹, or at very roughly 10^-1 s⁻¹ if the product of another path (O–H* + Ru(chd)(CO)₃ → O–Ru(CO)₃(chd·H)*), which can fall back, is used up at once. On SiO₂ that reaction may have an easier way than the one that is given, so the rate may be too low. Its calculated uptake is at least tenfold faster on Ru(0001) by all 3 methods."}}}